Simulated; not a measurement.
{"material": "amorphous SiO₂/largely crystalline HfO₂ with an oxide layer of 75% V and 25% Nb", "family": "dipole layers between amorphous silica and largely crystalline hafnia", "design": {"dopant": "V", "codopant": "Nb", "share": 25}, "added_cations_1e14_per_cm2": {"Nb": 1.81, "V": 5.44}, "method": "Learned potentials made this structure. NEP89 quenched the two films, and PET-MAD relaxed them, and then, with every mass set to 25 u, melted the middle of the stack at 5000 K, held it at 3200 K for 4.5 ps, cooled it to 1400 K in 9 ps and then to 100 K, and relaxed it. r²SCAN at 500 eV (PAW, Γ point, dipole correction) then relaxed it for up to 12 steps, towards 0.12 eV/Å. Atoms tagged 0 stayed where the potentials put them, and those tagged 2 moved as one body. The undoped stacks' and crystalline oxides' values were calculated beforehand in the DFT code, with the same PAW files. A threshold shift is the vacuum step of a blank, which is the same stack with a layer of HfO₂, less this stack's.", "check_against_measurements": "This method missed its check: for six elements, differences between mean shifts were 0.32 V off, where 0.25 was allowed and predicting no change gives 0.44. That supports a large change's direction, and not its size. The other quantities are unchecked. No measured shift was compared for Nb. No measured shift was compared for V.", "limits": "There is no silicon channel, gate metal or fixed charge, and the layer was put at the interface by hand. The potentials have no explicit long-range electrostatics. PET-MAD's energies favour large dipoles more than r²SCAN's do, so it probably exaggerates differences between layers. The slab's free faces can set its gap. The melt's height is fixed by an assumed volume for each oxide, which the added thickness mostly repeats.", "note": "This is one small glass. Its step scatters from glass to glass by 0.6 to 1.2 V, depending on the layer, so only the mean of many is a prediction. A state's shares are as the DFT code divides it among the atoms, and another division would give other shares.", "zero_of_the_shifts": "The blank only adds HfO₂ to HfO₂, which should shift nothing, yet its vacuum step lies 0.26 ± 0.05 V from that of the stack with no layer, for an unknown cause. So the zero of these shifts is unsure by about that much, and those from the blank were mostly more negative than the measured ones.", "threshold_shift_of_all_cells_V": {"mean": -0.271, "standard_error": 0.072, "cells": 125, "mean_from_the_stack_with_no_layer": -0.012}, "r2SCAN": {"vacuum_step_hafnia_less_silica_eV": -0.501, "slab_gap_eV": 2.111, "highest_filled_state_shares": {"Si": 0.0, "O": 0.95, "Hf": 0.05, "Nb": 0.0, "V": 0.0}, "lowest_empty_state_shares": {"Si": 0.0, "O": 0.25, "Hf": 0.01, "Nb": 0.04, "V": 0.7}, "threshold_shift_V": 0.105, "largest_force_left_eV_per_angstrom": 0.107, "dopants": {"Nb": {"effective_coordination_number": 4.71, "oxygen_bond_angstrom": 1.923, "share_of_its_oxygens_on_Si": 0.0, "share_of_its_oxygens_on_Hf": 0.8}, "V": {"effective_coordination_number": 3.66, "oxygen_bond_angstrom": 1.705, "share_of_its_oxygens_on_Si": 0.05, "share_of_its_oxygens_on_Hf": 0.57}}, "Si_O_Si_bridges": 46, "oxygens_on_one_Si": 4, "O_O_bonds": 0}, "structure_from_the_learned_potentials": {"cell_angstrom": [10.5, 10.5, 31.0], "elements": "Si O O Si Si Si Si O O Si Si O Si O O O O O O Si O O Si O O O O Si O Si O Si O O O O O O Si O O O Si O Si O Si Si O Si O Si Si O O Si O O O O O O O Si O Si O O O O O O O O O O Hf O O O O O O Hf Hf O Hf Hf Hf Hf O Hf O O Hf Hf Hf O O O O O O Hf Hf O O O O O O O Hf O O Hf O O O O O Hf O Hf O O O O O O O Hf O Hf O Hf Hf O O O Hf O Hf Hf O O O Nb O O O O Nb O V O O O V V O V O O O O O V O O V O", "tags": "1110011111001010100011011001101010001010101110000111001010011011011101011112112112111111121112112111212211211121221112212111221212211211211122111111111111111111111111111111", "positions_angstrom": [[0.329, 0.882, 12.889], [4.325, 4.274, 10.68], [3.46, 8.01, 11.472], [3.596, 3.694, 6.605], [5.059, 10.08, 8.425], [7.519, 4.667, 12.083], [2.912, 6.254, 13.85], [1.821, 1.028, 12.244], [9.946, 2.149, 12.396], [1.986, 7.367, 11.412], [6.963, 6.134, 8.192], [6.933, 4.547, 8.483], [10.011, 9.286, 10.912], [4.485, 0.013, 5.215], [3.058, 0.14, 16.77], [4.47, 0.942, 7.729], [3.623, 5.124, 12.97], [0.477, 1.61, 7.872], [4.698, 9.013, 7.277], [1.615, 8.083, 7.064], [2.453, 5.618, 15.234], [10.214, 5.8, 9.331], [4.222, 6.594, 6.558], [0.329, 4.43, 11.51], [7.855, 3.784, 10.75], [10.227, 4.294, 7.214], [6.672, 10.283, 8.592], [4.57, 9.155, 11.274], [6.092, 4.186, 12.682], [5.058, 1.201, 6.212], [8.735, 4.382, 13.119], [3.952, 9.093, 5.813], [10.016, 10.367, 9.697], [4.401, 7.62, 5.277], [2.312, 8.982, 5.855], [0.42, 6.954, 6.991], [1.741, 6.953, 12.984], [8.428, 6.353, 7.49], [4.293, 3.066, 9.592], [5.656, 6.439, 7.3], [0.826, 8.326, 10.844], [4.059, 3.789, 8.153], [3.332, 1.347, 11.798], [3.358, 1.878, 10.234], [7.187, 3.24, 9.379], [4.502, 2.638, 5.761], [7.608, 0.792, 7.693], [0.862, 3.185, 7.689], [8.03, 2.126, 8.564], [7.258, 7.607, 10.945], [5.84, 9.563, 16.469], [0.883, 4.977, 10.115], [9.959, 5.845, 7.73], [2.048, 3.235, 6.589], [8.649, 8.415, 10.888], [10.395, 0.1, 8.126], [6.841, 7.107, 9.467], [1.39, 3.783, 9.116], [3.802, 5.15, 5.957], [4.363, 9.609, 9.744], [4.212, 0.007, 12.079], [8.996, 0.065, 7.263], [5.357, 4.937, 15.434], [4.531, 4.027, 12.268], [0.916, 9.347, 7.865], [10.183, 3.692, 12.792], [5.799, 2.462, 9.659], [6.05, 8.542, 11.525], [6.688, 1.162, 6.376], [2.038, 6.053, 10.466], [2.917, 7.122, 7.473], [7.435, 6.265, 11.841], [3.716, 9.925, 21.723], [7.394, 9.505, 19.899], [9.822, 0.976, 18.585], [6.665, 0.249, 25.785], [3.463, 5.962, 18.493], [7.098, 0.616, 18.019], [8.595, 6.025, 24.145], [0.992, 8.727, 21.315], [9.509, 7.404, 16.195], [9.859, 3.985, 23.404], [4.147, 7.289, 14.279], [7.996, 4.26, 20.34], [1.531, 3.977, 15.803], [6.895, 7.273, 15.261], [8.209, 1.07, 19.781], [5.39, 6.217, 21.214], [0.038, 2.3, 22.316], [5.193, 5.825, 24.655], [9.005, 7.74, 21.922], [5.525, 2.346, 22.84], [4.441, 7.312, 19.731], [3.506, 9.417, 24.613], [5.668, 9.943, 21.121], [10.258, 5.899, 22.873], [7.532, 7.603, 23.439], [3.958, 2.451, 21.534], [6.182, 1.417, 20.77], [1.168, 2.134, 16.705], [6.578, 4.827, 25.629], [2.03, 4.474, 18.076], [0.298, 7.526, 23.909], [5.425, 9.868, 24.595], [2.803, 8.244, 20.673], [6.25, 8.179, 21.872], [7.339, 2.692, 23.696], [6.279, 5.976, 23.002], [2.084, 1.212, 19.007], [3.623, 7.24, 22.31], [1.917, 2.488, 23.53], [1.941, 9.064, 18.961], [2.67, 0.56, 23.358], [5.991, 7.896, 24.765], [10.317, 4.831, 16.445], [8.657, 7.614, 19.897], [3.97, 4.807, 20.53], [6.311, 0.281, 22.978], [4.551, 4.112, 23.632], [8.903, 2.607, 21.086], [3.439, 6.557, 25.157], [2.784, 4.002, 22.448], [2.129, 7.053, 17.364], [10.127, 0.779, 16.298], [8.474, 9.283, 24.056], [9.818, 0.817, 23.5], [4.727, 6.941, 16.997], [8.83, 2.412, 25.735], [1.182, 3.737, 21.123], [1.766, 5.651, 23.123], [4.386, 1.303, 24.182], [0.692, 4.962, 19.541], [9.932, 8.94, 19.104], [8.108, 0.941, 24.616], [4.472, 2.092, 18.086], [10.132, 9.385, 22.78], [8.232, 4.068, 24.83], [6.251, 4.016, 21.345], [1.349, 0.895, 21.628], [9.617, 5.509, 20.935], [2.389, 7.684, 23.913], [1.384, 9.615, 23.661], [0.677, 10.466, 19.878], [5.081, 3.084, 19.826], [7.129, 6.168, 20.078], [7.075, 3.074, 19.02], [9.53, 3.9, 18.799], [5.08, 3.325, 16.579], [4.961, 4.528, 18.142], [4.992, 9.85, 19.116], [0.47, 9.508, 16.636], [8.353, 0.042, 15.619], [0.667, 8.07, 17.771], [9.44, 0.07, 21.095], [9.022, 4.06, 17.132], [7.471, 7.971, 17.957], [0.685, 3.767, 14.052], [0.353, 0.829, 14.483], [5.24, 6.65, 15.473], [7.996, 7.008, 16.596], [7.732, 5.276, 16.927], [6.354, 9.633, 18.151], [8.898, 2.598, 16.385], [10.099, 10.066, 12.311], [1.962, 6.449, 19.96], [10.0, 6.568, 18.645], [6.315, 0.037, 13.956], [2.751, 1.503, 17.483], [6.203, 2.084, 15.803], [3.413, 2.98, 15.923], [6.687, 0.331, 15.45], [4.002, 2.547, 12.676]]}, "structure_after_r2SCAN": {"cell_angstrom": [10.5, 10.5, 31.0], "elements": "Si O O Si Si Si Si O O Si Si O Si O O O O O O Si O O Si O O O O Si O Si O Si O O O O O O Si O O O Si O Si O Si Si O Si O Si Si O O Si O O O O O O O Si O Si O O O O O O O O O O Hf O O O O O O Hf Hf O Hf Hf Hf Hf O Hf O O Hf Hf Hf O O O O O O Hf Hf O O O O O O O Hf O O Hf O O O O O Hf O Hf O O O O O O O Hf O Hf O Hf Hf O O O Hf O Hf Hf O O O Nb O O O O Nb O V O O O V V O V O O O O O V O O V O", "tags": "1110011111001010100011011001101010001010101110000111001010011011011101011112112112111111121112112111212211211121221112212111221212211211211122111111111111111111111111111111", "positions_angstrom": [[0.311, 0.928, 12.962], [4.301, 4.309, 10.709], [3.45, 8.045, 11.488], [3.596, 3.694, 6.605], [5.059, 10.08, 8.425], [7.506, 4.699, 12.073], [2.907, 6.315, 13.895], [1.829, 1.076, 12.373], [9.95, 2.198, 12.439], [1.981, 7.39, 11.426], [6.963, 6.134, 8.192], [6.933, 4.547, 8.483], [10.008, 9.321, 10.939], [4.485, 0.013, 5.215], [2.909, 0.36, 16.987], [4.47, 0.942, 7.729], [3.639, 5.163, 13.056], [0.477, 1.61, 7.872], [4.698, 9.013, 7.277], [1.615, 8.083, 7.064], [2.414, 5.739, 15.301], [10.215, 5.797, 9.333], [4.222, 6.594, 6.558], [0.362, 4.442, 11.521], [7.846, 3.797, 10.752], [10.227, 4.294, 7.214], [6.672, 10.283, 8.592], [4.559, 9.188, 11.275], [6.088, 4.22, 12.694], [5.058, 1.201, 6.212], [8.73, 4.44, 13.101], [3.952, 9.093, 5.813], [10.024, 10.378, 9.703], [4.401, 7.62, 5.277], [2.312, 8.982, 5.855], [0.42, 6.954, 6.991], [1.74, 6.976, 12.996], [8.428, 6.353, 7.49], [4.277, 3.097, 9.617], [5.656, 6.439, 7.3], [0.814, 8.35, 10.874], [4.059, 3.789, 8.153], [3.321, 1.388, 11.848], [3.333, 1.921, 10.28], [7.18, 3.242, 9.382], [4.502, 2.638, 5.761], [7.608, 0.792, 7.693], [0.862, 3.185, 7.689], [8.03, 2.126, 8.564], [7.251, 7.639, 10.938], [5.723, 9.689, 16.666], [0.894, 4.988, 10.115], [9.959, 5.845, 7.73], [2.048, 3.235, 6.589], [8.64, 8.459, 10.921], [10.395, 0.1, 8.126], [6.857, 7.128, 9.456], [1.39, 3.783, 9.116], [3.802, 5.15, 5.957], [4.351, 9.629, 9.743], [4.208, 0.042, 12.083], [8.996, 0.065, 7.263], [5.306, 5.095, 15.611], [4.523, 4.071, 12.301], [0.916, 9.347, 7.865], [10.175, 3.748, 12.806], [5.783, 2.489, 9.681], [6.041, 8.574, 11.512], [6.688, 1.162, 6.376], [2.036, 6.08, 10.47], [2.917, 7.122, 7.473], [7.413, 6.295, 11.828], [3.542, 10.136, 21.883], [7.234, 9.708, 20.086], [9.647, 1.167, 18.736], [6.475, 0.466, 25.963], [3.325, 6.165, 18.63], [6.906, 0.816, 18.204], [8.404, 6.243, 24.323], [0.819, 8.912, 21.505], [9.402, 7.646, 16.38], [9.669, 4.202, 23.581], [4.117, 7.37, 14.34], [7.823, 4.483, 20.463], [1.42, 4.142, 15.863], [6.807, 7.452, 15.432], [8.045, 1.291, 19.934], [5.226, 6.433, 21.387], [-0.165, 2.516, 22.493], [5.002, 6.043, 24.832], [8.823, 7.945, 22.114], [5.332, 2.578, 23.034], [4.26, 7.516, 19.891], [3.315, 9.634, 24.791], [5.499, 10.166, 21.307], [10.062, 6.124, 23.05], [7.341, 7.821, 23.616], [3.778, 2.675, 21.722], [6.005, 1.638, 20.944], [1.032, 2.332, 16.808], [6.387, 5.044, 25.806], [1.914, 4.658, 18.254], [0.107, 7.744, 24.087], [5.235, 10.085, 24.772], [2.63, 8.442, 20.846], [6.05, 8.398, 22.06], [7.148, 2.909, 23.873], [6.089, 6.189, 23.177], [1.878, 1.482, 19.175], [3.442, 7.443, 22.489], [1.726, 2.706, 23.707], [1.799, 9.295, 19.148], [2.479, 0.778, 23.535], [5.8, 8.114, 24.943], [10.243, 5.037, 16.543], [8.551, 7.767, 20.079], [3.8, 5.022, 20.696], [6.12, 0.498, 23.155], [4.36, 4.33, 23.809], [8.727, 2.844, 21.235], [3.248, 6.774, 25.334], [2.589, 4.219, 22.64], [1.979, 7.251, 17.501], [10.009, 0.96, 16.392], [8.283, 9.5, 24.234], [9.627, 1.034, 23.678], [4.595, 7.115, 17.124], [8.639, 2.63, 25.912], [0.995, 3.96, 21.307], [1.575, 5.869, 23.3], [4.195, 1.52, 24.359], [0.565, 5.149, 19.695], [9.801, 9.125, 19.3], [7.917, 1.159, 24.793], [4.304, 2.304, 18.286], [9.948, 9.605, 22.96], [8.041, 4.286, 25.008], [6.094, 4.252, 21.498], [1.16, 1.107, 21.806], [9.446, 5.755, 21.069], [2.198, 7.902, 24.09], [1.193, 9.833, 23.839], [0.511, 10.691, 20.039], [4.908, 3.3, 20.017], [6.967, 6.4, 20.258], [6.907, 3.278, 19.175], [9.395, 4.098, 18.925], [4.961, 3.499, 16.776], [4.83, 4.739, 18.306], [4.828, 10.035, 19.301], [0.342, 9.733, 16.847], [8.21, 0.216, 15.836], [0.53, 8.272, 17.953], [9.274, 0.314, 21.265], [8.95, 4.264, 17.247], [7.361, 8.161, 18.148], [0.627, 3.865, 14.109], [0.231, 0.897, 14.565], [5.159, 6.802, 15.616], [7.897, 7.219, 16.783], [7.656, 5.476, 17.09], [6.207, 9.813, 18.369], [8.782, 2.808, 16.496], [10.113, 10.114, 12.335], [1.788, 6.662, 20.095], [9.849, 6.748, 18.777], [6.174, 0.187, 14.17], [2.594, 1.742, 17.664], [6.053, 2.229, 16.005], [3.304, 3.17, 16.092], [6.533, 0.476, 15.67], [3.998, 2.592, 12.713]]}, "run_times": ["melt and quench of 2 cells with the learned potential PET-MAD, 64 runs (172 atoms): 3,737 to 7,446 s each on 4 vCPUs (AMD EPYC, Intel Xeon).", "r²SCAN relaxation, 128 runs (172 atoms): 113 to 1,363 s each on 16 vCPUs (AMD EPYC, Intel Xeon).", "HSE06 single point, 4 runs (172 atoms): 660 to 1,230 s each on 16 vCPUs (AMD EPYC, Intel Xeon)."]}